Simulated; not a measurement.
{"formula": "La3YP4", "space_group": "P2/c", "property": "relaxed structure and formation energy", "method": {"name": "r²SCAN+rVV10", "program": "dft"}, "notes": ["A learned potential took the relaxation's first steps, and DFT finished it. No distortion of lower symmetry was looked for, except any that an order of spins or orbitals brings, so the crystal may be unstable against one.", "The hull is built from a list of measured and predicted phases of these elements, in the same method. Most of those were relaxed by a learned potential and then loosely by DFT, which in a few left the potential's cell as it was.", "In our tests the cohesive energies of 22 transition metals missed by 0.4 eV per atom on average, and a compound carries its elements' errors in proportion.", "A label such as La1 counts that element's sites, in the structure's order.", "Our list of phases has no other structure of this formula, so none was compared."], "caution": "Some of these results are doubtful; see the notes after them.", "values": {"formation_energy_eV_per_atom": -1.817, "energy_above_hull_meV_per_atom": 19, "cohesive_energy_eV_per_atom": 5.72, "band_gap_eV": 0.0, "states_at_fermi_level_per_eV_per_atom": 0.03, "unenhanced_sommerfeld_coefficient_mJ_per_K2_per_mol_of_atoms": 0.07, "density_g_per_cm3": 4.94, "volume_Å3_per_atom": 26.44, "magnetic_order": "none", "dimensions_of_bonding": 3, "is_polar": false, "nearest_neighbours_Å": {"Y–P": 2.91, "La–P": 2.97}, "neighbours": {"La1": "6 P (2 at 2.97, 2 at 2.99 and 2 at 3.04 Å) [LaP₆ octahedron]", "La2": "6 P (2 at 2.97, 2 at 3.03 and 2 at 3.05 Å) [LaP₆ octahedron]", "La3": "6 P (2 at 2.97, 2 at 2.99 and 2 at 3.00 Å) [LaP₆ octahedron]", "Y": "6 P (4 at 2.91 and 2 at 2.93 Å) [YP₆ octahedron]", "P1": "1 Y at 2.93 Å and 5 La at 2.97 to 3.05 Å", "P2": "2 Y at 2.91 Å and 4 La (2 at 2.97, 1 at 3.03 and 1 at 3.04 Å)"}, "lowest_mixture_of_other_formulas": [{"formula": "LaP", "space_group": "Fm-3m", "share_of_atoms": 0.75, "formation_energy_eV_per_atom": -1.819, "structure_is_from": "the Materials Project"}, {"formula": "YP", "space_group": "Fm-3m", "share_of_atoms": 0.25, "formation_energy_eV_per_atom": -1.885, "structure_is_from": "the Materials Project"}], "energy_above_that_mixture_meV_per_atom": 19}, "structure": {"cell": {"a": 7.296, "b": 8.43, "c": 7.297, "beta": 109.49}, "sites": [["La", "2e", 0, 0.1234, 0.25], ["La", "2e", 0, 0.6272, 0.25], ["La", "2f", 0.5, 0.373, 0.25], ["Y", "2f", 0.5, 0.8769, 0.25], ["P", "4g", 0.2538, 0.3697, 0.5055], ["P", "4g", 0.2601, 0.1197, 0.9992]], "relaxed_in": "r²SCAN+rVV10", "before_relaxation": {"source": "a calculated one from the Alexandria database", "space_group": "P2/c", "cell": {"a": 7.294, "b": 8.434, "c": 7.296, "beta": 109.5}, "sites": [["La", "2e", 0, 0.1236, 0.25], ["La", "2e", 0, 0.6274, 0.25], ["La", "2f", 0.5, 0.3729, 0.25], ["Y", "2f", 0.5, 0.8767, 0.25], ["P", "4g", 0.2538, 0.3701, 0.5052], ["P", "4g", 0.2595, 0.1198, 0.9993]]}}, "notes_on_the_results": {"notes": ["The states at the Fermi level are averaged over about 0.1 eV. Its bands overlap so little that this average may be what gives it most of them, so they and the Sommerfeld coefficient are only rough.", "Through its 6 P, La1 shares edges with 8 La and 4 Y, and corners with 4 La (La–P–La 177 to 178°) and 2 Y. Through its 6 P, La2 shares edges with 10 La and 2 Y, and corners with 2 La (La–P–La 178°) and 4 Y. Through its 6 P, La3 shares edges with 8 La and 4 Y, and corners with 6 La (La–P–La 177 to 178°). Through its 6 P, Y shares edges with 10 La and 2 Y, and corners with 6 La.", "The formation energy is relative to double hcp La, hcp Y (ferromagnetic in r²SCAN+rVV10, unlike the real metal; the moments lower that metal by about 40 meV per Y atom) and black P (measured enthalpies usually start from red P or else from white P, which lies higher).", "No lower state came from starting with parallel spins.", "It has no gap, as the valence and conduction bands overlap, by at least 0.04 eV.", "Its bands, in r²SCAN+rVV10, touch or overlap only slightly, and that functional can close a real gap."], "on_the_method": {"known_error": "On compounds with a large volume per atom in our tests, it missed measured formation enthalpies by 0.06 eV per atom and volumes by 1.7% on average. Its competing phases and elements may have used any of our builds. Put on one zero, their energies agreed within 0.13 meV per atom in nine of ten, but about one magnetic run in fifty ended in another state."}}, "run_times": {"relaxation_and_ground_state": ["The learned potential PET-MAD, first guess at the structure, which DFT may not use (16 atoms): 17 s on 4 vCPUs (AMD EPYC).", "r²SCAN+rVV10 single point (16 atoms, 24 k-points, spin-polarised): 24 s on 4 vCPUs (AMD EPYC).", "r²SCAN+rVV10 single point, 4 runs (16 atoms): from 5 s (72 k-points, light settings) to 19 s (210 k-points) on 16 vCPUs (AMD EPYC), summing to 47 s.", "r²SCAN+rVV10 relaxation (16 atoms, 5×5×5 k-mesh, 4 steps): 15 s on 16 vCPUs (AMD EPYC).", "r²SCAN+rVV10 single point with band energies, 3 runs (16 atoms, 120 k-points): from 11 s (bands at 10 k-points) to 31 s (bands at 174 k-points) on 16 vCPUs (AMD EPYC), summing to 57 s.", "Together these used 34 vCPU-minutes."]}}